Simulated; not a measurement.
{"material": "amorphous SiO₂/largely crystalline HfO₂ with an oxide layer of 75% P and 25% Ge", "family": "dipole layers between amorphous silica and largely crystalline hafnia", "design": {"dopant": "P", "codopant": "Ge", "share": 25}, "added_cations_1e14_per_cm2": {"Ge": 1.81, "P": 5.44}, "method": "Learned potentials made this structure. NEP89 quenched the two films, and PET-MAD relaxed them, and then, with every mass set to 25 u, melted the middle of the stack at 5000 K, held it at 3200 K for 4.5 ps, cooled it to 1400 K in 9 ps and then to 100 K, and relaxed it. r²SCAN at 500 eV (PAW, Γ point, dipole correction) then relaxed it for up to 12 steps, towards 0.12 eV/Å. Atoms tagged 0 stayed where the potentials put them, and those tagged 2 moved as one body. The undoped stacks' and crystalline oxides' values were calculated beforehand in the DFT code, with the same PAW files. A threshold shift is the vacuum step of a blank, which is the same stack with a layer of HfO₂, less this stack's. In trials with P alone, no chain of bonds joined the silica to the hafnia in 3 of 16 cells. The shift of such a cell is that of two separate faces with the oxide between them, and not of a bonded gate stack.", "check_against_measurements": "This method missed its check: for six elements, differences between mean shifts were 0.32 V off, where 0.25 was allowed and predicting no change gives 0.44. That supports a large change's direction, and not its size. The other quantities are unchecked. No measured shift was compared for Ge. No measured shift was compared for P.", "limits": "There is no silicon channel, gate metal or fixed charge, and the layer was put at the interface by hand. The potentials have no explicit long-range electrostatics. PET-MAD's energies favour large dipoles more than r²SCAN's do, so it probably exaggerates differences between layers. The slab's free faces can set its gap. The melt's height is fixed by an assumed volume for each oxide, which the added thickness mostly repeats.", "note": "This is one small glass. Its step scatters from glass to glass by 0.6 to 1.2 V, depending on the layer, so only the mean of many is a prediction. A state's shares are as the DFT code divides it among the atoms, and another division would give other shares.", "zero_of_the_shifts": "The blank only adds HfO₂ to HfO₂, which should shift nothing, yet its vacuum step lies 0.26 ± 0.05 V from that of the stack with no layer, for an unknown cause. So the zero of these shifts is unsure by about that much, and those from the blank were mostly more negative than the measured ones. This layer's mean shift is negative from the blank and positive from the stack with no layer, so the calculation doesn't show which way it moves a threshold.", "threshold_shift_of_all_cells_V": {"mean": -0.185, "standard_error": 0.107, "cells": 119, "mean_from_the_stack_with_no_layer": 0.08}, "r2SCAN": {"vacuum_step_hafnia_less_silica_eV": -1.724, "slab_gap_eV": 3.979, "highest_filled_state_shares": {"O": 0.95, "Si": 0.0, "Hf": 0.05, "Ge": 0.0, "P": 0.0}, "lowest_empty_state_shares": {"O": 0.48, "Si": 0.0, "Hf": 0.31, "Ge": 0.19, "P": 0.02}, "threshold_shift_V": 0.749, "largest_force_left_eV_per_angstrom": 2.325, "dopants": {"Ge": {"effective_coordination_number": 4.78, "oxygen_bond_angstrom": 1.816, "share_of_its_oxygens_on_Si": 0.2, "share_of_its_oxygens_on_Hf": 0.3}, "P": {"effective_coordination_number": 3.9, "oxygen_bond_angstrom": 1.54, "share_of_its_oxygens_on_Si": 0.0, "share_of_its_oxygens_on_Hf": 0.7}}, "Si_O_Si_bridges": 47, "oxygens_on_one_Si": 2, "O_O_bonds": 0}, "structure_from_the_learned_potentials": {"cell_angstrom": [10.5, 10.5, 30.0], "elements": "O O O O O O Si O Si Si Si O O O O O Si Si Si O O O O O O Si Si Si O O O Si O O O O Si O O O O Si O O O O Si Si O O Si Si O O Si O O O O O Si Si Si Si O O O Si O O O Si O O Hf O O Hf O Hf O O O Hf O Hf O O O O Hf O Hf Hf Hf Hf O O O O O O Hf O O O Hf O Hf O O O O Hf O O Hf Hf O O O Hf O O Hf O Hf O O O Hf Hf O O O Hf Hf O O O O Hf O O O O O O Ge O O P O O P Ge P O O P O P O P O O O O O O O", "tags": "101110011011010001010010011000100001011110010000100011110011111001010101211122122221221112212111211211222111121122221212211221122111221221112221111111111111111111111111111", "positions_angstrom": [[7.741, 2.636, 9.681], [5.072, 6.774, 6.397], [5.823, 5.797, 9.612], [7.999, 4.423, 11.614], [1.129, 8.196, 11.867], [7.881, 7.636, 6.06], [1.552, 8.604, 6.403], [5.805, 8.393, 10.585], [4.266, 5.368, 9.706], [4.148, 9.952, 6.235], [8.309, 0.183, 11.564], [3.748, 6.364, 10.921], [2.979, 3.093, 6.304], [3.605, 2.057, 12.303], [3.766, 5.393, 8.127], [9.77, 1.144, 8.492], [4.413, 2.364, 6.536], [5.788, 9.05, 12.067], [8.202, 1.289, 8.896], [4.053, 3.862, 10.291], [1.189, 4.68, 7.886], [5.832, 3.13, 6.228], [1.87, 0.153, 12.051], [2.469, 7.542, 7.267], [9.342, 5.638, 5.339], [0.878, 6.648, 11.498], [3.418, 0.537, 11.78], [9.357, 4.074, 5.786], [6.7, 7.83, 8.252], [0.802, 9.751, 7.266], [1.101, 6.502, 9.872], [0.252, 5.694, 8.747], [4.373, 0.968, 5.688], [9.897, 6.681, 7.747], [2.63, 5.498, 5.804], [7.975, 6.87, 10.392], [3.447, 0.871, 8.689], [8.355, 1.749, 12.008], [0.691, 9.834, 9.827], [5.991, 2.815, 11.735], [9.885, 6.214, 11.912], [7.42, 2.819, 6.508], [1.883, 1.278, 8.506], [4.237, 4.574, 12.797], [0.444, 3.66, 5.698], [4.423, 2.023, 8.124], [1.805, 4.212, 6.43], [0.62, 0.262, 8.505], [7.102, 9.953, 12.304], [3.784, 10.035, 7.828], [9.432, 7.019, 6.207], [6.34, 7.835, 6.674], [4.452, 9.941, 12.387], [9.638, 4.906, 9.633], [6.555, 7.239, 9.735], [1.823, 5.693, 12.389], [8.34, 2.939, 5.1], [7.462, 1.465, 7.441], [3.559, 6.997, 13.744], [3.772, 0.546, 10.208], [4.467, 3.324, 11.789], [8.83, 5.582, 10.874], [3.421, 5.957, 12.508], [3.541, 6.37, 6.852], [8.438, 3.956, 7.184], [7.958, 0.074, 9.946], [2.795, 9.296, 5.53], [7.523, 2.929, 11.264], [5.598, 9.187, 6.11], [9.737, 10.047, 11.962], [0.24, 7.899, 5.663], [0.724, 9.689, 11.435], [7.778, 3.048, 22.882], [9.952, 7.761, 17.646], [10.225, 7.897, 19.747], [8.085, 6.098, 16.226], [7.778, 10.049, 22.883], [3.94, 1.294, 23.379], [3.526, 1.45, 16.193], [1.274, 6.543, 24.474], [7.822, 1.296, 24.839], [10.306, 6.545, 23.08], [10.305, 3.045, 23.082], [2.08, 2.935, 20.862], [2.569, 4.794, 24.85], [1.274, 3.043, 24.475], [8.504, 6.631, 19.407], [1.148, 2.173, 15.411], [8.911, 1.197, 21.246], [7.821, 4.795, 24.838], [6.529, 3.042, 24.469], [9.14, 8.486, 21.299], [9.192, 4.794, 23.367], [5.274, 4.374, 18.952], [3.162, 6.585, 20.235], [2.396, 9.638, 20.659], [0.128, 1.293, 24.895], [2.932, 3.971, 15.821], [0.805, 9.674, 19.229], [5.382, 1.292, 24.9], [6.019, 0.825, 20.314], [8.914, 9.788, 19.117], [1.275, 10.042, 24.475], [0.128, 4.795, 24.896], [2.528, 6.547, 22.893], [10.434, 1.134, 17.65], [9.417, 5.79, 17.774], [8.974, 4.961, 21.329], [7.567, 9.879, 20.696], [10.304, 10.043, 23.084], [2.021, 6.806, 16.278], [3.782, 1.475, 21.307], [5.052, 10.043, 23.087], [6.528, 6.542, 24.468], [2.569, 1.297, 24.852], [5.381, 8.292, 24.9], [1.964, 5.105, 17.282], [9.192, 1.294, 23.367], [0.175, 2.983, 20.128], [2.527, 3.048, 22.892], [7.779, 6.547, 22.882], [8.397, 3.23, 20.724], [6.643, 4.129, 20.432], [2.569, 8.296, 24.849], [3.941, 8.293, 23.378], [5.179, 6.074, 20.214], [7.136, 6.357, 20.852], [5.382, 4.793, 24.9], [7.821, 8.295, 24.837], [1.39, 0.955, 20.903], [10.264, 0.948, 19.699], [10.094, 9.635, 17.179], [0.127, 8.292, 24.897], [5.053, 3.043, 23.087], [2.996, 4.71, 21.086], [6.529, 10.042, 24.469], [9.192, 8.293, 23.367], [4.286, 2.531, 19.289], [6.582, 8.259, 20.763], [3.815, 8.294, 21.222], [5.053, 6.542, 23.086], [3.94, 4.793, 23.379], [2.527, 10.049, 22.893], [1.793, 2.885, 17.635], [8.227, 1.858, 18.981], [6.454, 10.488, 17.438], [1.454, 7.76, 20.71], [6.096, 9.242, 15.166], [0.03, 2.653, 16.703], [8.529, 4.1, 18.539], [0.026, 4.445, 16.641], [6.882, 9.492, 16.455], [3.774, 0.024, 19.367], [8.418, 9.626, 16.089], [7.882, 2.84, 17.839], [4.887, 7.847, 14.608], [6.691, 6.566, 16.624], [5.703, 6.484, 15.471], [5.825, 7.829, 13.106], [2.582, 8.147, 16.829], [6.182, 5.718, 17.763], [2.543, 2.517, 16.184], [1.5, 9.227, 16.566], [4.576, 1.167, 19.978], [6.8, 8.017, 17.205], [3.453, 5.192, 18.565], [2.91, 7.942, 18.329], [8.663, 2.585, 16.531], [3.829, 8.495, 15.992], [0.71, 5.883, 18.8], [6.413, 3.071, 17.668]]}, "structure_after_r2SCAN": {"cell_angstrom": [10.5, 10.5, 30.0], "elements": "O O O O O O Si O Si Si Si O O O O O Si Si Si O O O O O O Si Si Si O O O Si O O O O Si O O O O Si O O O O Si Si O O Si Si O O Si O O O O O Si Si Si Si O O O Si O O O Si O O Hf O O Hf O Hf O O O Hf O Hf O O O O Hf O Hf Hf Hf Hf O O O O O O Hf O O O Hf O Hf O O O O Hf O O Hf Hf O O O Hf O O Hf O Hf O O O Hf Hf O O O Hf Hf O O O O Hf O O O O O O Ge O O P O O P Ge P O O P O P O P O O O O O O O", "tags": "101110011011010001010010011000100001011110010000100011110011111001010101211122122221221112212111211211222111121122221212211221122111221221112221111111111111111111111111111", "positions_angstrom": [[7.751, 2.637, 9.68], [5.072, 6.774, 6.397], [5.843, 5.783, 9.614], [7.958, 4.427, 11.597], [1.068, 8.174, 11.886], [7.881, 7.636, 6.06], [1.552, 8.604, 6.403], [5.835, 8.356, 10.622], [4.295, 5.322, 9.676], [4.148, 9.952, 6.235], [8.327, 0.191, 11.577], [3.727, 6.307, 10.867], [2.979, 3.093, 6.304], [3.625, 1.983, 12.282], [3.766, 5.393, 8.127], [9.77, 1.144, 8.492], [4.413, 2.364, 6.536], [5.849, 8.988, 12.117], [8.202, 1.289, 8.896], [4.084, 3.81, 10.25], [1.189, 4.68, 7.886], [5.832, 3.13, 6.228], [1.931, 0.079, 12.042], [2.469, 7.542, 7.267], [9.342, 5.638, 5.339], [0.842, 6.634, 11.494], [3.475, 0.457, 11.765], [9.357, 4.074, 5.786], [6.7, 7.83, 8.252], [0.802, 9.751, 7.266], [1.081, 6.509, 9.876], [0.252, 5.694, 8.747], [4.373, 0.968, 5.688], [9.897, 6.681, 7.747], [2.63, 5.498, 5.804], [8.005, 6.87, 10.371], [3.447, 0.871, 8.689], [8.365, 1.76, 12.019], [0.693, 9.83, 9.826], [5.992, 2.769, 11.72], [9.87, 6.148, 11.927], [7.42, 2.819, 6.508], [1.883, 1.278, 8.506], [4.187, 4.49, 12.747], [0.444, 3.66, 5.698], [4.423, 2.023, 8.124], [1.805, 4.212, 6.43], [0.62, 0.262, 8.505], [7.15, 9.926, 12.338], [3.784, 10.035, 7.828], [9.432, 7.019, 6.207], [6.34, 7.835, 6.674], [4.512, 9.88, 12.388], [9.645, 4.888, 9.63], [6.574, 7.229, 9.733], [1.8, 5.677, 12.372], [8.34, 2.939, 5.1], [7.462, 1.465, 7.441], [3.668, 6.915, 13.625], [3.805, 0.506, 10.193], [4.465, 3.25, 11.748], [8.82, 5.563, 10.857], [3.402, 5.872, 12.425], [3.541, 6.37, 6.852], [8.438, 3.956, 7.184], [7.965, 0.085, 9.966], [2.795, 9.296, 5.53], [7.519, 2.919, 11.259], [5.598, 9.187, 6.11], [9.771, 10.088, 11.976], [0.24, 7.899, 5.663], [0.738, 9.68, 11.429], [7.812, 1.409, 22.512], [10.052, 6.242, 17.184], [10.324, 6.284, 19.372], [8.029, 4.489, 15.769], [7.811, 8.41, 22.512], [3.973, -0.344, 23.009], [3.694, 0.063, 15.633], [1.308, 4.905, 24.104], [7.855, -0.342, 24.469], [10.34, 4.907, 22.71], [10.339, 1.406, 22.712], [2.301, 1.346, 20.462], [2.602, 3.155, 24.48], [1.308, 1.405, 24.104], [8.572, 5.055, 18.937], [1.244, 0.66, 15.01], [9.005, -0.4, 20.862], [7.855, 3.157, 24.467], [6.562, 1.404, 24.098], [9.137, 6.7, 20.909], [9.225, 3.156, 22.996], [5.362, 2.93, 18.439], [3.297, 4.968, 20.035], [2.611, 8.005, 20.102], [0.162, -0.345, 24.525], [2.972, 2.551, 15.379], [0.989, 8.087, 18.766], [5.416, -0.346, 24.53], [6.224, -0.491, 20.143], [9.211, 8.194, 18.879], [1.308, 8.404, 24.105], [0.161, 3.156, 24.526], [2.562, 4.909, 22.523], [10.625, -0.349, 17.34], [9.451, 4.295, 17.266], [9.009, 3.322, 20.941], [7.612, 8.329, 20.154], [10.338, 8.405, 22.713], [2.576, 5.331, 16.126], [3.915, -0.062, 20.953], [5.086, 8.405, 22.717], [6.562, 4.904, 24.098], [2.603, -0.342, 24.481], [5.415, 6.654, 24.53], [2.041, 3.597, 16.945], [9.225, -0.344, 22.997], [0.405, 1.41, 19.79], [2.56, 1.41, 22.521], [7.813, 4.909, 22.511], [8.336, 1.616, 20.38], [6.694, 2.619, 19.951], [2.603, 6.658, 24.478], [3.975, 6.655, 23.007], [5.323, 4.593, 19.674], [7.28, 4.858, 20.45], [5.415, 3.155, 24.529], [7.854, 6.657, 24.466], [1.64, -0.664, 20.426], [10.437, -0.577, 19.39], [10.46, 8.12, 16.915], [0.161, 6.654, 24.526], [5.086, 1.405, 22.717], [3.314, 3.079, 20.859], [6.562, 8.404, 24.099], [9.226, 6.655, 22.996], [4.448, 1.034, 18.952], [6.642, 6.724, 20.376], [3.941, 6.689, 20.885], [5.087, 4.904, 22.715], [3.973, 3.155, 23.008], [2.56, 8.411, 22.522], [1.957, 1.377, 17.2], [8.367, 0.345, 18.588], [6.827, 8.592, 18.13], [1.553, 6.181, 20.35], [6.237, 8.404, 15.568], [0.158, 1.137, 16.329], [8.657, 2.596, 18.116], [0.132, 2.937, 16.235], [7.148, 8.063, 16.722], [4.124, -1.502, 19.025], [8.575, 8.365, 16.182], [8.03, 1.335, 17.445], [5.145, 7.24, 14.567], [6.699, 5.173, 16.073], [5.947, 5.628, 14.857], [6.01, 7.768, 13.144], [2.938, 6.708, 16.729], [5.876, 4.265, 16.958], [2.657, 1.077, 15.72], [1.828, 7.687, 16.287], [4.784, -0.298, 19.676], [7.057, 6.446, 16.949], [3.421, 3.561, 18.344], [3.081, 6.521, 18.265], [8.811, 1.029, 16.144], [4.264, 7.172, 16.17], [0.733, 4.408, 18.354], [6.562, 1.57, 17.236]]}, "run_times": ["melt and quench of 2 cells with the learned potential PET-MAD, 64 runs (171 atoms): 2,592 to 8,457 s each on 4 vCPUs (AMD EPYC, Intel Xeon).", "r²SCAN relaxation, 127 runs (171 atoms): 116 to 1,870 s each on 16 vCPUs (AMD EPYC, Intel Xeon).", "HSE06 single point, 4 runs (171 atoms): 499 to 594 s each on 16 vCPUs (AMD EPYC)."]}